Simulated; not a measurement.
{"title": "SF₄ breaking its S–F bond, on bare AlN(10-10)", "sort": "an etchant's dissociation", "process": "chemical etching, by neutral molecules or atoms in a vacuum, with no ions, light or solvent", "equation": "the surface + SF₄(g) → 2 F (each on 1 Al) + SF₂ (on 1 N), with the surface's Al86–N91 formed, and Al86–N92 parted", "notation": "A star marks an atom that is bound to the rest of the solid, a dot a dangling bond, and (g) one molecule or atom in the gas.", "surface": "bare AlN(10-10).", "molecules": ["SF₄, sulfur tetrafluoride"], "series": [{"series": "A molecule breaks one of its bonds on a bare surface (the surface: bare AlN(10-10))", "what_changes": "the etchant", "here": "SF₄"}, {"series": "A molecule breaks one of its bonds on a bare surface (the etchant: SF₄)", "what_changes": "the surface and its site", "here": "bare AlN(10-10)"}], "method": {"slab": "The slab was cut from the bulk crystal, with 4 bilayers and a bare, relaxed back. The lowest 2 are held. For this record DFT relaxed all but the 48 held atoms of the slab's 96 (Al₄₈N₄₈), in a periodic cell of 10.56 by 9.95 Å at 118° (0.93 nm²) that is 27.5 Å high. The cell's sides and the held atoms' places were set beforehand, with our DFT code, another plane-wave PAW code.", "dft": "Plane-wave PAW DFT in VASP 6.6.1, with a cutoff of 500 eV, the Γ point alone, Gaussian smearing of 0.01 eV and a dipole correction. Each gas is one molecule in a box, at the same cutoff. The PAW datasets are VASP's Al, F_GW_new, N_GW_new and S_h, whose projectors are applied in real space on slabs. Structures were converged on r²SCAN+rVV10's own forces, to 0.03 eV/Å unless a doubt says otherwise, by our optimiser, in which a learned potential only chooses the next point. Each energy is then a single point from a fresh start, with its total moment held at a whole number. Where a closed shell on a slab had orbitals that polarise easily, or a narrow gap, a start with opposed moments was tried too, and a triplet if that won, if the gap was narrow or, in r²SCAN+rVV10, if one atom had filled and empty levels close together. A molecule with a small gap was tried at other total moments. Other methods began from r²SCAN+rVV10's moments, and on a slab kept an open shell's total. The lowest state is given, and that search can miss a lower one. The values in HSE06-D3(BJ), rev-vdW-DF2 and RPBE are such single points on r²SCAN+rVV10's structures, and not those methods' own minima or saddles. RPBE has no dispersion term, so can put a state that dispersion binds, as it does a large adsorbed molecule, far too high. Short launches in RPBE start each run, seed its spins, and print the charges of r²SCAN+rVV10's orbitals, which they then hold still. Their energies and forces, of which VASP can warn, aren't used. HSE06's exact exchange is on VASP's coarser grid (PRECFOCK = Fast), which by an estimate puts about 1% of such cases off by 0.02 to 0.05 eV, or over 10% of a small value.", "search": "Paths were searched with the potential PET-MAD (PET-MAD-S 1.6, learned from r²SCAN without spin), with D3(BJ) added. From 6 choices of reacting atoms it relaxed 80 poses with the bonds half made, tried to climb from 6 of them to saddles, and drove the bonds from 10 other starts, and found 7 paths, repeats included. One of the lowest paths was then tried in DFT. A lower path, or another reaction altogether, may exist. Any barrier between the gas and the path's start wasn't searched for in DFT. Beside those counts, a second search from 25 new starts, with another learned potential, offered DFT no further path. The lowest product was sought from poses of the whole gas, and then by 198 relaxations in another learned potential, with the fragments set down at random sites or as in like cases' products. DFT relaxed 1 of the forms that those searches gave. The times that are listed leave out those searches' runs on the potentials.", "zero_point_terms": "They are harmonic, from the vibrations of 13 atoms at and around the reacting bonds, with all the others held. DFT's are from central differences of 0.03 Å, which soften the turning of an X–H, so that a free H₂'s or HF's reads up to about 200i cm⁻¹. "}, "known_errors": ["This sort of step hasn't been checked against measurements. Where 17 saddles from the same search were set against experiments, mostly for small molecules on silicon and metals, r²SCAN+rVV10's energy from the gas was off by 0.38 eV on average (70% of their mean size), and too low in 16. These checks, and any counts of repeated searches, are from calculations in our DFT code, another code. The quickest 26 of 28 steps that were searched afresh in both codes had the same sort of outcome, though in one a search found only a part of the path. Their r²SCAN+rVV10 barriers and other energies differed by a mean 0.018 eV (under 2%), and by at most 0.05 eV but for two reaction energies (0.13 and 0.28 eV), whose searches probably found different products. The other 2 weren't compared.", "In a random 44 steps with a whole barrier, a harder search from another seed moved that by a mean 0.04 eV (3%), and lowered no highest saddle by over 0.05 eV, but in two it found only a barrier 0.3 or 0.5 eV (5 or 48%) higher. Of eight with a partial or stray path, it lowered one by 1.05 eV (75% of those barriers' mean). Of 11 with no barrier, it gave a saddle in one. ", "Energies are electronic ones, extrapolated to no smearing, with no zero-point, thermal or entropy terms and no spin–orbit coupling. They hold for this slab and coverage, and the slab's size wasn't varied for this case."], "doubts": ["Some of these results are doubtful; see the notes after them."], "reacting_bonds": {"mechanism_searched": "One S–F bond parts. The halves were drawn towards open atoms of the surface, but are free to end anywhere, or to part further.", "site_and_mechanism": "with F drawn to Al and S to N", "bonds_to_break": ["F98–S97"], "pairs_that_the_search_drew_together": ["Al85–F98", "N92–S97"]}, "outcome": "No barrier was found along this path. DFT followed it downhill to the reacted state. It starts 0.32 eV below the reactants apart, with the gas's nearest atom 3.4 Å from one of the surface's. The lowest product found with no other bond of the gas parted is F (on 1 Al) + SF₃ (on 1 Al and 1 N).", "values": [{"quantity": "barrier from the path's start to its end", "definition": "No saddle was found, in r²SCAN+rVV10. The other methods didn't test that.", "eV": {"r²SCAN+rVV10": 0.0}}, {"quantity": "reaction energy", "definition": "The energy of the path's end less that of the reactants apart. It's negative where the step releases energy. The product is the minimum in which this path ends, and may not be the lowest.", "eV": {"r²SCAN+rVV10": -6.06, "HSE06-D3(BJ)": -5.94, "rev-vdW-DF2": -5.58, "RPBE": -4.77}, "agreement": "The slab's 3 methods with dispersion agree on the sign, and span 0.48 eV, or 8% of r²SCAN+rVV10's value. RPBE, without dispersion, has the same sign as r²SCAN+rVV10.", "zero_point_term_to_add_eV": {"r²SCAN+rVV10": 0.01}}, {"quantity": "reaction energy to the lowest product found, with no further reaction", "definition": "The energy of the same bond's splitting, to the lowest product of a separate search over sites and conformers, which a learned potential proposed and DFT relaxed. No path to that product was calculated. This case's series take this value. In it S97 is bonded to F99, N91, F101, F100, Al86, Al76 and Al74; F98 is bonded to Al85. The path's own product is lower, but has reacted further.", "eV": {"r²SCAN+rVV10": -3.45, "HSE06-D3(BJ)": -3.4, "rev-vdW-DF2": -3.15, "RPBE": -2.23}, "agreement": "The slab's 3 methods with dispersion agree on the sign, and span 0.30 eV, or 9% of r²SCAN+rVV10's value. RPBE, without dispersion, has the same sign as r²SCAN+rVV10."}], "states": {"about": "All of these are r²SCAN+rVV10's, unless a key names another method. An atom's number is its place in the cell, and a bonded neighbour is any atom within about 1.3 times the sum of the covalent radii, which at a saddle can be a mere contact. Energies count from the surface before the step, with any arriving gas far away. A slab's gap and edges are those of the whole thin slab at its k-points, surface states and underside included, so they aren't the material's own. Where a molecule has no bound empty level, its LUMO is a state of its box. The dipole is the whole cell's, and is positive where its positive end is on top. Bader's charges are from VASP's smooth valence density, in basins that critic2 found, and in tests lay up to 0.23 e from those of our DFT code (about 6% of Si's, and 10% of H's). ", "in_order": [{"state": "the surface before the step", "is": "a minimum", "bonded_neighbours_Å": {"Al85": "N91 1.76, N79 1.83, N81 1.83", "N92": "Al86 1.76, Al75 1.82, Al73 1.82"}, "bader_charges_e": {"Al85": 2.33, "N92": -2.32}, "gap_eV": {"r²SCAN+rVV10": 3.12, "HSE06-D3(BJ)": 3.89}, "band_edges_from_the_vacuum_eV": {"r²SCAN+rVV10": {"highest_filled": -5.84, "lowest_empty": -2.73}, "HSE06-D3(BJ)": {"highest_filled": -6.34, "lowest_empty": -2.45}}, "dipole_e_Å": -0.01}, {"state": "the arriving gas", "is": "a molecule of SF₄", "lengths_Å": {"F98–S97": 1.56}, "bonded_neighbours_Å": {"S97": "F98 1.56, F99 1.56, F100 1.67, F101 1.67", "F98": "S97 1.56"}, "bader_charges_e": {"S97": 2.6, "F98": -0.65}, "homo_lumo_gap_eV": {"r²SCAN+rVV10": 5.7, "HSE06-D3(BJ)": 7.05}}, {"state": "the path's start", "is": "no minimum, but the point from which DFT's free relaxation began, as the potential's search placed it", "energy_eV": -0.32, "lengths_Å": {"F98–S97": 1.58, "Al85–F98": 3.41, "N92–S97": 3.52}}, {"state": "the path's end", "is": "a minimum", "energy_eV": -6.06, "lengths_Å": {"F98–S97": 3.15, "Al85–F98": 1.67, "N92–S97": 1.52}, "bonded_neighbours_Å": {"Al85": "F98 1.67, N91 1.87, N79 1.92, N81 1.95", "N92": "S97 1.52, Al75 1.93, Al73 1.95", "S97": "N92 1.52, F99 1.58, F100 1.63, Al75 2.79", "F98": "Al85 1.67"}, "bader_charges_e": {"Al85": 2.44, "N92": -1.94, "S97": 2.35, "F98": -0.87, "sum over the atoms from the gas": -0.68}, "gap_eV": {"r²SCAN+rVV10": 3.21, "HSE06-D3(BJ)": 3.98}, "dipole_e_Å": -0.46}]}, "structures": {"about": "Positions in Å of the reacting groups and the atoms that hold them, with the vacuum along +z. The minima and saddles are r²SCAN+rVV10's. The slab is periodic in its plane, so two bonded atoms may be printed a cell apart.", "the path's start": "Al73 -2.33 4.37 14.10; Al75 0.40 5.83 14.10; N79 -3.22 6.05 14.02; N81 -0.49 7.51 14.02; Al85 -2.21 7.44 14.66; Al86 -4.55 11.82 14.65; N91 -3.04 8.98 14.86; N92 -0.69 4.59 14.89; S97 -0.94 5.07 18.37; F98 -1.71 6.34 17.86; F99 -1.10 5.27 19.92; F100 0.42 6.03 18.45; F101 -2.42 4.29 18.40", "the path's end": "Al73 -2.39 4.44 14.10; Al75 0.42 5.95 14.01; N79 -3.24 6.11 13.97; N81 -0.58 7.56 14.04; Al85 -2.32 7.51 14.92; Al86 -4.06 10.82 14.99; N91 -3.14 9.17 14.70; N92 -0.74 4.83 15.06; S97 -0.22 4.85 16.49; F98 -2.55 6.97 16.49; F99 -1.47 4.46 17.38; F100 -0.18 6.40 16.99; F101 0.23 2.39 16.58"}, "notes_on_the_results": {"doubts": ["By the path's end, S97–F101 parted too. The search didn't ask for that, and the energies include it.", "The path's own product is bonded to its own periodic image, in a chain along the surface. "]}, "run_times": ["search for the step's paths with the learned potential PET-MAD and D3(BJ) (101 atoms): 1,270 s on 16 vCPUs (AMD EPYC).", "starts for a second search with the learned potential PET-MAD and D3(BJ) (101 atoms): 173 s on 8 vCPUs (Intel Xeon).", "searches for saddles and their ends with a learned potential, and not DFT (101 atoms): 91 s on one shared H100.", "r²SCAN+rVV10 relaxation in VASP, with the learned potential PET-MAD choosing the steps, 2 runs (96 to 101 atoms): 141 to 241 s each on 32 vCPUs (AMD EPYC, Intel Xeon).", "r²SCAN+rVV10 single point in VASP, after a rough start in RPBE, 4 runs (96 to 101 atoms): 167 to 231 s each on 32 vCPUs (AMD EPYC, Intel Xeon).", "r²SCAN+rVV10 relaxation of a molecule in VASP, with the learned potential PET-MAD choosing the steps (5 atoms): 310 s on 8 vCPUs (AMD EPYC).", "r²SCAN+rVV10 single point of a molecule in VASP, after a rough start in RPBE (5 atoms): 101 s on 8 vCPUs (AMD EPYC).", "r²SCAN+rVV10 search for saddles and their ends in VASP, with the learned potential PET-MAD choosing the steps (101 atoms): 1,983 s on 32 vCPUs (AMD EPYC).", "rev-vdW-DF2 single point in VASP, after a rough start in RPBE, 3 runs (96 to 101 atoms): 81 to 136 s each on 16 vCPUs (AMD EPYC, Intel Xeon).", "RPBE single point in VASP, after a rough start in RPBE, 3 runs (96 to 101 atoms): 68 to 122 s each on 16 vCPUs (Intel Xeon).", "HSE06-D3(BJ) single point in VASP, after a rough start in RPBE, 3 runs (96 to 101 atoms): 268 to 619 s each on 32 vCPUs (AMD EPYC, Intel Xeon).", "rev-vdW-DF2 single point of a molecule in VASP, after a rough start in RPBE (5 atoms): 42 s on 8 vCPUs (AMD EPYC).", "RPBE single point of a molecule in VASP, after a rough start in RPBE (5 atoms): 24 s on 8 vCPUs (AMD EPYC).", "HSE06-D3(BJ) single point of a molecule in VASP, after a rough start in RPBE (5 atoms): 31 s on 8 vCPUs (AMD EPYC).", "r²SCAN+rVV10 force constants by finite differences in VASP, 2 runs (96 to 101 atoms): 2,224 to 4,259 s each on 32 vCPUs (AMD EPYC).", "r²SCAN+rVV10 force constants by finite differences in VASP (5 atoms): 965 s on 8 vCPUs (Intel Xeon)."]}